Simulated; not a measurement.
{"formula": "Cr23C6", "space_group": "Fm-3m", "property": "relaxed structure and ground state", "method": {"name": "BEEF-vdW", "program": "VASP 6.6.1", "in_general": "The crystal is relaxed with density functional theory in VASP, a plane-wave PAW code, using BEEF-vdW, a nonlocal van der Waals functional that was trained on molecules, solids and surfaces, with spin. DFT starts from a learned potential's guess (PET-MAD or PET-OMat) where that lies near the starting structure, and from the starting structure too where the guess goes far. A few collinear magnetic orders are tried wherever a moment survives, and the relaxation keeps the starting symmetry unless such an order lowers it. All this is at 0 K, for perfectly ordered crystals, without zero-point energy, spin–orbit coupling or a Hubbard U. VASP gives the energies, forces and stresses, and our own optimiser moves the atoms and the cell, with the stress corrected for the finite cutoff."}, "structure": {"cell": {"a": 10.558}, "sites": [["Cr", "4a", 0, 0, 0], ["Cr", "8c", 0.25, 0.25, 0.25], ["Cr", "32f", 0.3813, 0.3813, 0.3813], ["Cr", "48h", 0, 0.1698, 0.1698], ["C", "24e", 0.2767, 0, 0]], "relaxed_in": "BEEF-vdW", "starting_structure": "a measured one from the Crystallography Open Database", "before_relaxation": {"space_group": "Fm-3m", "cell": {"a": 10.65}, "sites": [["Cr", "4a", 0, 0, 0], ["Cr", "8c", 0.25, 0.25, 0.25], ["Cr", "32f", 0.3809, 0.3809, 0.3809], ["Cr", "48h", 0, 0.1699, 0.1699], ["C", "24e", 0.2765, 0, 0]]}}, "values": {"volume_Å3_per_atom": 10.15, "density_g_per_cm3": 7.16, "formation_energy_eV_per_atom": -0.039, "band_gap_eV": 0.0, "magnetic_order": "none"}, "measured": ["Measured at an unlisted temperature: a = 10.650 Å (Bowman et al., Acta Crystallographica B 28, 3102, 1972; COD 2107332). The relaxed volume is 2.6% smaller. In the measured cell, the relaxed fractional coordinates put every atom within 0.01 Å of its measured place."], "notes_on_the_results": {"notes": ["Relaxed Cr₂₃C₆: space group Fm-3m, 29 atoms in the primitive cell, 10.15 Å³ per atom, 7.16 g/cm³", "Neighbours: Cr1 has 12 Cr at 2.54 Å [cuboctahedron]. Cr2 has 16 Cr (4 at 2.40 and 12 at 2.90 Å). Cr3 has 3 C at 2.09 Å and 10 Cr (1 at 2.40, 3 at 2.51 and 6 at 2.62 Å). Cr4 has 2 C at 2.12 Å (154° apart) and 12 Cr at 2.40 to 2.90 Å. C has 8 Cr (4 at 2.09 and 4 at 2.12 Å) [CCr₈ square antiprism].", "Formation energy: −0.039 eV per atom, from antiferromagnetic bcc Cr (space group Im-3m) and graphite (space group P6_3/mmc).", "Magnetism: no moments.", "This is the lowest state found from 13 collinear starts. On the structure relaxed from parallel spins, rougher runs with fewer k-points give the states these energies in meV per magnetic atom, by the share of pairs that are opposed: no moments, 0; all of Cr2–Cr3 at 2.40 Å and half of Cr1–Cr2 at 4.57 Å (0.3 μB on Cr), +14.7. With each relaxed and with the full k-points, this state lies 0.1 meV per magnetic atom below parallel spins. The atoms that count as magnetic here are 4% of the Cr.", "Band gap (BEEF-vdW): none, so it is a metal. The density of states at the Fermi level, averaged over about 0.1 eV, is 0.71 per eV per atom."]}, "run_times": {"this_calculation": ["The learned potential PET-OMat, first guess at the structure, which DFT may not use (29 atoms): 7 s on 4 vCPUs (Intel Xeon).", "VASP, BEEF-vdW single point, 23 runs: from 1.8 min (29 atoms, 16 k-points, spin-polarised, light settings) to 1.7 h (29 atoms, 5×5×5 k-mesh, spin-polarised, light settings) on 32 vCPUs, summing to 6.7 h.", "The learned potential PET-OMat, finite-difference Hessian to precondition DFT's relaxation, 5 runs (29 atoms): 6 to 14 s each on 4 vCPUs (AMD EPYC), summing to 58 s.", "VASP, BEEF-vdW relaxation, 5 runs (29 atoms, 4×4×4 k-mesh): from 13 min (4 steps) to 2.3 h (spin-polarised, 7 steps) on 32 vCPUs (AMD EPYC), summing to 6.0 h.", "VASP, BEEF-vdW single point with band energies (29 atoms, 6×6×6 k-mesh, bands at 32 k-points): 19 min on 32 vCPUs (AMD EPYC).", "Together these used 416 vCPU-hours."]}}